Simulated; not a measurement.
{"formula": "Zr3TaPd12", "space_group": "P4/mmm", "property": "magnetic ground state among collinear orders", "method": {"name": "r²SCAN", "program": "dft", "known_error": "On metals with no moment on V to Ni or in an f shell in our tests, it told rightly whether a magnet has a net moment or is an antiferromagnet in 4 of 7, gave moments to 7 of 18 that have no magnetic order, and made weak magnets' moments several times too large. Its competing phases and elements may have used any of our builds. Put on one zero, their energies agreed within 0.13 meV per atom in nine of ten, but about one magnetic run in fifty ended in another state."}, "notes": ["The moments are spins alone, and a site's is that within a sphere whose radius is about 0.4 of its atom's shortest bond.", "A label such as Pd5 counts that element's sites, in the structure's order.", "The values with spin–orbit coupling rest on a further run, with no atom moved and the spins started along c. All the others leave it out.", "The polarisation is averaged over about 0.1 eV.", "The magnetic orders were compared without spin–orbit coupling, which is strong on Ta, and can change which is lowest."], "caution": "Some of these results are doubtful; see the notes after them.", "structure": {"cell": {"a": 3.984, "c": 15.935}, "sites": [["Zr", "1a", 0, 0, 0], ["Zr", "2g", 0, 0, 0.2512], ["Ta", "1b", 0, 0, 0.5], ["Pd", "1c", 0.5, 0.5, 0], ["Pd", "1d", 0.5, 0.5, 0.5], ["Pd", "2h", 0.5, 0.5, 0.2526], ["Pd", "4i", 0, 0.5, 0.1259], ["Pd", "4i", 0, 0.5, 0.3787]], "relaxed_in": "r²SCAN", "starting_structure": "a calculated one from the Alexandria database"}, "values": {"magnetic_order": "ferromagnetic", "kind_of_order_is_decided_in_this_method": false, "net_moment_μB_per_formula_unit": 0.67, "magnetisation_T": 0.031, "site_moments_μB": {"Ta": 0.31, "Pd5": 0.03}, "spin_polarisation_at_fermi_level_percent": 29, "with_spin_orbit": {"sizes_of_spin_moments_μB": {"Ta": 0.14}, "net_spin_moment_μB_per_formula_unit": 0.29}, "without_it_on_the_same_k_points": {"sizes_of_spin_moments_μB": {"Ta": 0.32}, "net_spin_moment_μB_per_formula_unit": 0.7}, "list_of_orders": [{"order": "parallel spins", "energy_meV_per_magnetic_atom": 0}, {"order": "spins opposed in all of the Ta–Ta pairs at 15.93 Å", "energy_meV_per_magnetic_atom": 0.7}, {"order": "no moments", "energy_meV_per_magnetic_atom": 3.8}]}, "ground_state": {"method": "r²SCAN", "program": "dft", "energy_above_hull_meV_per_atom": 71}, "notes_on_the_results": {"notes": ["By their coarse meshes of k-points, the list's energies can be several meV off.", "The magnetic order is undecided, since the lowest states are too close to rank with confidence. One of them has opposed spins and no net moment, and the values are for another. DFT often gives a metal weak moments that the real one lacks, so this one's may not be real.", "This is the lowest state found from seven collinear starts. The list's distances and energies, per Ta, are from rougher runs with fewer k-points, on the structure relaxed from parallel spins. With the full k-points, and relaxed only where that promised a gain, the best other state lies 0.4 meV per Ta higher."]}}